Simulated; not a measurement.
{"formula": "CsSnF5", "space_group": "P4/mmm", "property": "band gap", "method": {"name": "HSE06, without phonons or spin–orbit coupling, but for the values that name the coupling", "program": "dft"}, "notes": ["The change that spin–orbit coupling makes to the gap is from HSE06 made self-consistent with it."], "caution": "The crystal's structure or ground state is in some doubt; see the notes after the results.", "values": {"band_gap_eV": 7.08, "gap_type": "direct", "valence_top_at": "Γ", "conduction_bottom_at": "Γ", "least_direct_gap_eV": 7.08, "band_gap_with_spin_orbit_eV": 7.08, "least_direct_gap_with_spin_orbit_eV": 7.08}, "structure": {"cell": {"a": 5.974, "c": 4.126}, "sites": [["Cs", "1a", 0, 0, 0], ["Sn", "1d", 0.5, 0.5, 0.5], ["F", "1c", 0.5, 0.5, 0], ["F", "4k", 0.2703, 0.2703, 0.5]], "relaxed_in": "r²SCAN", "starting_structure": "a calculated one from the Alexandria database"}, "ground_state": {"method": "r²SCAN", "program": "dft", "energy_above_hull_meV_per_atom": 9, "band_gap_eV": 5.66, "band_gap_with_spin_orbit_eV": 5.66, "magnetic_order": "none"}, "notes_on_the_results": {"notes": ["The valence bands are as high at Z, to within 0.01 eV.", "The remaining notes are on the crystal's structure and ground state.", "The crystal lies 9 meV per atom above another structure of this formula, one from our own calculations in space group Cc."], "on_the_method": {"known_error": "In our tests on 19 halides to which it gave over 6 eV, HSE06 was 2 eV narrower than the measured gap on average."}}, "run_times": {"this_property": ["HSE06 single point with band energies (7 atoms, 54 k-points, bands at 4 k-points): 7 s on 16 vCPUs (Intel Xeon Platinum 8259CL).", "HSE06 single point (7 atoms, 36 k-points): 4 s on 16 vCPUs (AMD EPYC).", "HSE06+SOC single point (7 atoms, 36 k-points): 15 s on 16 vCPUs (AMD EPYC 9R45).", "Together these used 6.9 vCPU-minutes."]}}